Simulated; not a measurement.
{"formula": "V2CrPd", "space_group": "P4/mmm", "property": "relaxed structure and formation energy", "method": {"name": "r²SCAN", "program": "dft", "known_error": "On magnetic metals in our tests, it missed measured formation enthalpies by 0.08 eV per atom and volumes by 2% on average. Its competing phases and elements may have used any of our builds. Put on one zero, their energies agreed within 0.13 meV per atom in nine of ten, but about one magnetic run in fifty ended in another state."}, "notes": ["A learned potential took the relaxation's first steps, and DFT finished it. No distortion of lower symmetry was looked for, except any that an order of spins or orbitals brings, so the crystal may be unstable against one.", "The hull is built from a list of measured and predicted phases of these elements, in the same method. Most of those were relaxed by a learned potential and then loosely by DFT, which in a few left the potential's cell as it was.", "In our tests the cohesive energies of 22 transition metals missed by 0.4 eV per atom on average, and a compound carries its elements' errors in proportion.", "The states at the Fermi level are averaged over about 0.1 eV.", "The formation energy is relative to bcc V, antiferromagnetic bcc Cr and fcc Pd (ferromagnetic in r²SCAN, unlike the real metal; the moments lower that metal by about 10 meV per Pd atom).", "Our list of phases has no other structure of this formula, so none was compared.", "r²SCAN puts the magnetic metals Cr, Fe and Co too low in energy beside many of their compounds, so one that has been made can seem unstable, most of all where that element is among its competing phases. In our tests, the formation energies of CoSb, Co₂P, Zr₂Co, HfCo₂, FeGe, FeSi and Cr₃Si lay about 0.1 to 0.2 eV per atom above measured ones, but those of Pt's alloys with Cr or Fe (CrPt₃, FePt, FePt₃ and Fe₃Pt) lay about as far below.", "r²SCAN can give a metal moments that are too large, or that the real one lacks, and can choose the wrong order.", "r²SCAN's large moments on V made several metals' volumes over 5% too large in our tests."], "values": {"formation_energy_eV_per_atom": -0.074, "energy_above_hull_meV_per_atom": 76, "cohesive_energy_eV_per_atom": 4.31, "band_gap_eV": 0.0, "states_at_fermi_level_per_eV_per_atom": 0.93, "unenhanced_sommerfeld_coefficient_mJ_per_K2_per_mol_of_atoms": 2.2, "density_g_per_cm3": 7.88, "volume_Å3_per_atom": 13.72, "magnetic_order": "ferrimagnetic", "kind_of_order_is_decided_in_this_method": true, "net_moment_μB_per_formula_unit": 1.89, "dimensions_of_bonding": 3, "is_polar": false, "nearest_neighbours_Å": {"V–Cr": 2.54, "V–Pd": 2.69}, "neighbours": {"V": "4 Cr at 2.54 Å, 4 Pd at 2.69 Å and 6 V (1 at 2.77, 4 at 3.01 and 1 at 3.28 Å)", "Cr": "8 V at 2.54 Å, 4 Cr at 3.01 Å and 2 Pd at 3.03 Å", "Pd": "8 V at 2.69 Å, 4 Pd at 3.01 Å and 2 Cr at 3.03 Å"}, "lowest_mixture_of_other_formulas": [{"formula": "V3Pd2", "space_group": "I4/mmm", "share_of_atoms": 0.536, "formation_energy_eV_per_atom": -0.228, "structure_is_from": "OQMD"}, {"formula": "Cr", "share_of_atoms": 0.25}, {"formula": "V5Pd", "space_group": "C2/m", "share_of_atoms": 0.214, "formation_energy_eV_per_atom": -0.126, "structure_is_by_analogy": true}], "energy_above_that_mixture_meV_per_atom": 76}, "structure": {"cell": {"a": 3.009, "c": 6.059}, "sites": [["V", "2g", 0, 0, 0.229], ["Cr", "1c", 0.5, 0.5, 0], ["Pd", "1d", 0.5, 0.5, 0.5]], "relaxed_in": "r²SCAN", "before_relaxation": {"source": "a calculated one from the Alexandria database", "space_group": "P4/mmm", "cell": {"a": 2.939, "c": 6.235}, "sites": [["V", "2g", 0, 0, 0.2185], ["Cr", "1c", 0.5, 0.5, 0], ["Pd", "1d", 0.5, 0.5, 0.5]]}}, "run_times": {"relaxation_and_ground_state": ["The learned potential PET-OMat, first guess at the structure, which DFT may not use (4 atoms): 7 s on 4 vCPUs (Intel Xeon).", "r²SCAN single point, 7 runs (spin-polarised): from 28 s (4 atoms, 192 k-points) to 3.5 min (8 atoms, 256 k-points, light settings) on 4 vCPUs (AMD EPYC), summing to 9.4 min.", "r²SCAN relaxation, 2 runs (4 atoms, 648 k-points, 7 steps): 13 s and 18 s (spin-polarised) on 4 vCPUs (AMD EPYC).", "r²SCAN relaxation, 6 runs: from 10 s (4 atoms, 3,888 k-points, 6 steps) to 24 s (8 atoms, 400 k-points, spin-polarised, 6 steps) on 16 vCPUs, summing to 1.8 min.", "r²SCAN single point, 15 runs: from 5 s (4 atoms, 512 k-points, light settings) to 31 s (8 atoms, 864 k-points, spin-polarised) on 4 vCPUs (AMD EPYC), summing to 3.4 min.", "r²SCAN single point (8 atoms, 1,944 k-points, spin-polarised): 25 s on 16 vCPUs (Intel Xeon).", "r²SCAN relaxation, 2 runs (8 atoms, 360 k-points, spin-polarised, 6 steps): 47 to 48 s each on 16 vCPUs (AMD EPYC).", "r²SCAN single point with band energies (4 atoms, 3,888 k-points, bands at 337 k-points, spin-polarised): 12 s on 16 vCPUs (AMD EPYC).", "Together these used 2.0 vCPU-hours."]}}